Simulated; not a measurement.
{"formula": "Ra2InO3Cl", "space_group": "P4/nmm", "property": "relaxed structure and formation energy", "method": {"name": "r²SCAN", "program": "dft", "known_error": "On oxides and halides in our tests, it missed measured formation enthalpies by 0.07 eV per atom and volumes by 1% on average."}, "notes": ["A learned potential took the relaxation's first steps, and DFT finished it. No distortion of lower symmetry was looked for, except any that an order of spins or orbitals brings, so the crystal may be unstable against one.", "The values with spin–orbit coupling rest on a further run, with no atom moved. All the others leave it out.", "The hull is built from a list of measured and predicted phases of these elements, in the same method. Most of those were relaxed by a learned potential and then loosely by DFT, which in a few left the potential's cell as it was.", "A label such as Ra1 counts that element's sites, in the structure's order.", "The formation energy is relative to bcc Ra, tetragonal In, O₂ molecules and Cl₂ molecules.", "Our list of phases has no other structure of this formula, so none was compared.", "Nearly all the compounds of Ra from which the hull is built are copies of like elements' compounds, so a missing competing phase is likelier than usual.", "Radium has no stable isotope, so this crystal is radioactive.", "The gap of an oxide of Zn, Cd, In or tetravalent Sn in r²SCAN is often half the real one."], "structure": {"origin_choice": 2, "cell": {"a": 4.297, "c": 15.564}, "sites": [["Ra", "2c", 0.25, 0.25, 0.0949], ["Ra", "2c", 0.25, 0.25, 0.3513], ["In", "2c", 0.25, 0.25, 0.7878], ["O", "2c", 0.25, 0.25, 0.9221], ["O", "4f", 0.75, 0.25, 0.2351], ["Cl", "2c", 0.25, 0.25, 0.5749]], "relaxed_in": "r²SCAN", "before_relaxation": {"source": "a guess, made by putting other elements into another crystal's structure, with its cell estimated from like compounds, by learned potentials and a fit to DFT's volumes", "space_group": "P4/nmm", "origin_choice": 2, "cell": {"a": 4.362, "c": 15.542}, "sites": [["Ra", "2c", 0.25, 0.25, 0.0951], ["Ra", "2c", 0.25, 0.25, 0.35], ["In", "2c", 0.25, 0.25, 0.7879], ["O", "2c", 0.25, 0.25, 0.9241], ["O", "4f", 0.75, 0.25, 0.2354], ["Cl", "2c", 0.25, 0.25, 0.5728]]}}, "values": {"formation_energy_eV_per_atom": -2.481, "energy_above_hull_meV_per_atom": 0, "cohesive_energy_eV_per_atom": 4.65, "band_gap_eV": 2.26, "gap_is_direct": false, "least_direct_gap_eV": 2.59, "density_g_per_cm3": 7.52, "volume_Å3_per_atom": 20.53, "magnetic_order": "none", "formation_energy_with_spin_orbit_eV_per_atom": -2.48, "band_gap_with_spin_orbit_eV": 2.26, "least_direct_gap_with_spin_orbit_eV": 2.45, "dimensions_of_bonding": 3, "is_polar": false, "nearest_neighbours_Å": {"In–O": 2.09, "Ra–O": 2.69, "Ra–Cl": 3.25}, "neighbours": {"Ra1": "9 O (1 at 2.69, 4 at 3.05 and 4 at 3.06 Å)", "Ra2": "4 O at 2.81 Å and 5 Cl (4 at 3.25 and 1 at 3.48 Å)", "In": "5 O (1 at 2.09 and 4 at 2.18 Å) and 1 Cl at 3.31 Å [InO₅ square pyramid]", "O1": "1 In at 2.09 Å and 5 Ra (1 at 2.69 and 4 at 3.05 Å)", "O2": "2 In at 2.18 Å (161° apart) and 4 Ra (2 at 2.81 and 2 at 3.06 Å)", "Cl": "5 Ra (4 at 3.25 and 1 at 3.48 Å) and 1 In at 3.31 Å"}, "shortest_distances_of_other_pairs_Å": {"Ra–In": 3.54, "Ra–Ra": 3.99}, "lowest_mixture_of_other_formulas": [{"formula": "Ra3In2O5Cl2", "space_group": "I4/mmm", "share_of_atoms": 0.429, "formation_energy_eV_per_atom": -2.436, "structure_is_by_analogy": true}, {"formula": "Ra3In2O6", "space_group": "I4/mmm", "share_of_atoms": 0.393, "formation_energy_eV_per_atom": -2.304, "structure_is_by_analogy": true}, {"formula": "Ra2OCl2", "space_group": "Ibam", "share_of_atoms": 0.179, "formation_energy_eV_per_atom": -2.805, "structure_is_by_analogy": true}], "energy_above_that_mixture_meV_per_atom": -31}, "notes_on_the_results": {"notes": ["Through its 9 O, Ra1 shares faces with 5 Ra and 4 In, edges with 4 Ra, and corners with 8 Ra and 1 In. Through its 4 O and 5 Cl, Ra2 shares faces with 5 Ra and 4 In, edges with 4 Ra, and corners with 8 Ra and 1 In. Through its 5 O and 1 Cl, In shares faces with 8 Ra, and corners with 2 Ra and 4 In (In–O–In 161°).", "The relaxed crystal is itself among the listed phases, one built by analogy with a form of Ba₂InO₃Cl.", "No moments survive from a start with parallel spins.", "The band gap is indirect, from A to Γ. The least direct gap lies at Γ."]}, "run_times": {"relaxation_and_ground_state": ["The learned potential PET-MAD, first guess at the structure, which DFT may not use (14 atoms): 10 s on 4 vCPUs (Intel Xeon).", "r²SCAN single point, 3 runs (14 atoms): from 26 s (32 k-points) to 35 s (144 k-points) on 4 vCPUs, summing to 92 s.", "r²SCAN relaxation (14 atoms, 32 k-points, 8 steps): 92 s on 4 vCPUs (Intel Xeon).", "r²SCAN single point with band energies, 2 runs (14 atoms, 32 k-points): 19 s (bands at 13 k-points) and 22 s (bands at 42 k-points) on 4 vCPUs.", "r²SCAN+SOC single point with band energies (14 atoms, 32 k-points, bands at 10 k-points): 36 s on 16 vCPUs (AMD EPYC).", "Together these used 25 vCPU-minutes."]}}